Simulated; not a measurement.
{"formula": "MnHfSnO6", "space_group": "P4_2nm", "property": "band gap", "method": {"name": "HSE06, without phonons or spin–orbit coupling, but for the values that name the coupling", "program": "dft", "known_error": "In our tests on 44 magnetic insulators of 3d metals, HSE06 missed the measured gap, mostly an edge of absorption, by 0.7 eV on average, and was usually too wide."}, "notes": ["Whether the gap is direct is judged in the zone of the magnetic cell, which is twice as large as the crystal's primitive cell and folds its bands.", "Excitations within a partly filled d shell can absorb light far below this gap.", "That is with the moments along c, and is only an estimate, since a magnet's band edges may be other states in the two methods.", "The remaining notes are on the crystal's structure and ground state.", "r²SCAN+U can choose the wrong magnetic order, or give one to a crystal that really has none."], "values": {"band_gap_eV": 2.77, "gap_type": "direct", "least_direct_gap_eV": 2.77, "band_gap_with_spin_orbit_eV": 2.77, "sizes_of_the_largest_moments_within_atomic_spheres_μB": {"Mn": 2.67}}, "structure": {"cell": {"a": 4.677, "c": 9.297}, "sites": [["Mn", "2a", 0, 0, 0], ["Hf", "2a", 0, 0, 0.3328], ["Sn", "2a", 0, 0, 0.6656], ["O", "4c", 0.1894, 0.1894, 0.1562], ["O", "4c", 0.1868, 0.1868, 0.8428], ["O", "4c", 0.2096, 0.2096, 0.4996]], "relaxed_in": "r²SCAN+U (U = 1.7 eV on Mn)", "starting_structure": "a calculated one from the Alexandria database"}, "ground_state": {"method": "r²SCAN+U", "program": "dft", "energy_above_hull_meV_per_atom": 72, "band_gap_eV": 1.62, "band_gap_with_spin_orbit_eV": 1.62, "magnetic_order": "antiferromagnetic"}, "notes_on_the_results": {"notes": ["Spin–orbit coupling doesn't change the gap in r²SCAN+U on this structure, and so is taken not to change HSE06's."]}, "run_times": {"this_property": ["HSE06 single point with band energies (36 atoms, 32 k-points, bands at 1 k-point, spin-polarised): 1.9 min on 32 vCPUs (AMD EPYC)."]}}